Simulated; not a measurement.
{"formula": "Hf2Ni6Ga", "space_group": "P-3m1", "property": "orbital make-up of the electronic states", "method": {"name": "r²SCAN, with Löwdin's projections of the states", "program": "our DFT code", "known_error": "In our tests on 61 crystals, our DFT code and VASP agreed within 0.05 eV on a centre and 1 point on a share nine times in ten, but another choice of orbitals often changes a share by 10 to 60% of itself, and typically moves a centre by 0.1 eV, or by 0.3 for an early metal's d and 0.7 for a metal's p."}, "notes": ["Our DFT code projects the states on free atoms' orbitals, made orthogonal by Löwdin's method, and our own script averages over energy, so counts and shares are approximate.", "A shell's centre is the mean energy of the middle 80% of its filled states, over all its element's atoms, and its marks are the means around their 10% and 90% points. Its count includes its share of the bonds, so a formally empty shell has one too.", "Energies are from the Fermi level, and states are counted down to −12 eV, or −17 for Hf 5d, Ga 4s and Ga 4p. A shell may have gaps between its marks, so its centre is a mean and needn't be a level. Weight in a distant band can pull a mark far out, and the centre too.", "Densities of states are of both spins, and are converged to about 5%, except beside narrow peaks and in dips. Those at the Fermi level are averaged over about 0.1 eV, so beside a steep edge they take in its tail.", "The rest of the states lies in shells that aren't named, such as most elements' outer s, or in no orbital, as between the atoms. Most metals' empty p shells aren't projected on, so their neighbours' counts and shares take in part of that weight.", "These states are calculated without spin–orbit coupling, which would split Hf 5d."], "values": {"filled_shells": {"Hf 5d": {"electrons_per_atom": 3.1, "centre_eV": -2.9, "lower_mark_eV": -5.5, "upper_mark_eV": -0.7}, "Ni 3d": {"electrons_per_atom": 8.8, "centre_eV": -2.17, "lower_mark_eV": -3.7, "upper_mark_eV": -0.8}, "Ga 4s": {"electrons_per_atom": 1.2, "centre_eV": -7.87, "lower_mark_eV": -9.4, "upper_mark_eV": -3.2}, "Ga 4p": {"electrons_per_atom": 2.7, "centre_eV": -3.99, "lower_mark_eV": -6.4, "upper_mark_eV": -1.3}}, "states_at_the_fermi_level_per_eV_per_atom": 0.47, "mean_states_per_eV_per_atom_in_ranges_from_the_fermi_level": {"−1.5 to 0 eV": 1.4, "−0.3 to 0 eV": 0.52, "0 to 0.3 eV": 0.5, "0 to 1.5 eV": 0.62}, "shares_at_the_fermi_level_percent": {"Ni 3d": 54, "Hf 5d": 23, "Ga 4p": 6, "Ga 4s": 1, "the rest": 17}, "states_at_the_fermi_level_per_eV_per_atom_of_its_element": {"Hf 5d": 0.48, "Ni 3d": 0.38, "Ga 4s": 0.045, "Ga 4p": 0.23}}, "structure": {"cell": {"a": 5.028, "c": 5.378}, "sites": [["Hf", "2d", "1/3", "2/3", 0.1617], ["Ni", "6i", 0.1759, 0.8241, 0.6715], ["Ga", "1a", 0, 0, 0]], "relaxed_in": "r²SCAN", "starting_structure": "a calculated one from the Alexandria database"}, "ground_state": {"method": "r²SCAN", "program": "our DFT code", "energy_above_hull_meV_per_atom": 91, "magnetic_order": "none"}, "notes_on_the_results": {"notes": ["Within 1.5 eV of the Fermi level the density of states, per eV and atom and averaged over about 0.1 eV, is highest (2.24) at the lower end of that range. Within 1.5 eV of the Fermi level it is lowest (0.45) at +0.05 eV."]}, "run_times": {"this_property": ["Our DFT code, r²SCAN single point with density of states (9 atoms, 448 k-points, 2,700-point k-mesh for the density of states): 14 s on 16 vCPUs (AMD EPYC)."]}}